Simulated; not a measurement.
{"material": "P6/mmm YCu₅(11-21) on I4/mmm WSi₂(101)", "family": "joints between two conductors", "design": {"substrate": "WSi2", "film": "YCu5", "fit": 1}, "method": "One abrupt interface between two stoichiometric slabs in vacuum, at 0 K, with the film strained to the substrate. Indices are on the axes of each space group's standard setting. Each crystal was relaxed beforehand in r²SCAN+rVV10 in VASP. The learned potential PET-MAD ranked its faces and endings, and with D3 chose the arrangement, and but for magnetic metals and some other magnets set the film's thinning and inner displacements and each slab's far face, which DFT holds as they are. r²SCAN+rVV10 in our DFT code (PAW, 480 eV, dipole correction) relaxed up to 6 Å on each side of the interface, and the same atoms of each slab alone, for up to three pairs of endings. The values are those of the pair with the highest work of separation less the cost of its two cuts, which is the potential's less what the bare slabs gain in DFT.", "check_against_measurements": {"summary": "The works were compared with published values for 30 pairs. The 6 pairs of solid elements, whose values rest on estimated surface energies, were 0.27 J/m² off (root mean square), but the 24 of a metal on a carbide, nitride or boride, mostly measured as liquid drops and then raised by 28% (the median by which the solid metals' calculated surface energies exceed their liquids' measured surface tensions), were 1.3 J/m² too high on average, and their differences hardly beat predicting none (1.15 against 1.26 J/m²). The work functions of 41 faces, nearly all of elements, were 0.31 eV off, and 0.11 eV too low on average. Works between other compounds, and the distance, are unchecked. About a fifth of the library was added after this comparison: most of its magnets, ordered alloys and semimetals, every crystal of over 24 atoms, and those with Pr, Nd or a noble gas.", "properties": {"work of separation": {"bar": "missed, with an error in a change of 1.18 J/m², against a bar of 0.45 and 1.44 for predicting no change", "least_change_taken_as_resolved": "1.45 J/m²"}, "contact potential": {"bar": "missed, with an error in a change of 0.41 eV, against a bar of 0.30 and 0.82 for predicting no change", "least_change_taken_as_resolved": "0.45 eV"}}}, "warnings": ["Nothing tests how far the two crystals would react in time, or whether this interface could be grown. Other faces, endings or oxygen contents can give very different values."], "substrate": {"formula": "WSi2", "space_group": "I4/mmm", "lattice_lengths_A": [3.204, 3.204, 7.795], "face": "(101)", "cells_in_the_ending": 1, "outer_planes_before_relaxing": "Si, W at 1.0 Å, Si at 2.0 Å, Si at 3.0 Å", "on_the_relaxed_bare_face": "each element's outermost atom lies at a depth of 0.0 Å for Si and 1.0 Å for W", "bare_work_function_eV": 5.18}, "film": {"formula": "YCu5", "space_group": "P6/mmm", "lattice_lengths_A": [4.995, 4.995, 4.01], "face": "(11-21)", "cells_in_the_ending": 1, "outer_planes_before_relaxing": "Cu, YCu₄ at 1.1 Å, Cu at 2.1 Å", "on_the_relaxed_bare_face": "each element's outermost atom lies at a depth of 0.0 Å for Cu and 0.9 Å for Y", "note": "The lattice lengths are the unstrained crystal's, and the bare levels the strained film's.", "bare_work_function_eV": 4.03}, "fit": "1 cell of YCu₅(11-21) on 3 of WSi₂(101), with [2-1-1-3] along [1-3-1], in 40.5 Å² and 72 atoms; the film is strained by +1.7% and −2.6% in the plane and +0.7% along its normal", "values": {"work_of_separation_J_per_m2": 3.26, "shortest_distance_across_A": 2.28, "contact_potential_eV": -1.15}, "standard_errors": {"work_of_separation_J_per_m2": 0.06, "contact_potential_eV": 0.06, "shortest_distance_across_A": 0.01}, "definitions": {"work_of_separation_J_per_m2": "The energy to part the interface into two relaxed slabs, with the film still strained.", "shortest_distance_across_A": "The shortest distance between an atom of the substrate and one of the film.", "contact_potential_eV": "The film's work function less the substrate's, on the bare faces that join.", "standard_errors": "Rough allowances for tied endings, a field in a slab, charge in r²SCAN's bands or a semimetal's gap on the k-mesh. They aren't statistical, and leave out the method's own error."}, "search": ["the learned potential PET-MAD, with D3's dispersion, relaxed 32 placings of 2 pairs of endings, and has a work of separation of 3.60 J/m² for this one", "WSi₂ ends, before relaxing and in one cell of its face, in Si, W at 1.0 Å, Si at 2.0 Å, Si at 3.0 Å", "YCu₅ ends, before relaxing and in one cell of its face, in Cu, YCu₄ at 1.1 Å, Cu at 2.1 Å"], "other_endings": ["in the same DFT with YCu₅ ending in YCu₄, Cu at 1.1 Å, YCu₄ at 2.1 Å, which ranks 0.11 J/m² behind: contact potential −1.27 eV and work of separation 3.14 J/m², with a bare work function of 3.91 eV for YCu₅ and Cu–Si nearest across (its joined cell's furthest atom, of Cu, moved 0.90 Å)", "another pair of endings ties with the first, in this ranking or in the potential's alone, so its values could have come first"], "bonding": "shortest distance across 2.28 Å (Cu–Si, the film's atom first); contacts within 1.17 times their covalent radii and 0.7 Å of both atoms' shortest: Cu–Si 19.8 per nm² at 2.28–2.70 Å, Cu–W 7.4 per nm² at 2.63–2.92 Å, Y–W 4.9 per nm² at 3.28–3.45 Å", "structure": {"cell_A": [[4.805, 4.214, 0.0], [-4.805, 4.214, 0.0], [0.0, 0.0, 38.4]], "symbols": "Si W Si Si W Si Si W Si Si W Si Si W Si Si W Si Si W Si Si W Si Si W Si Si W Si Si W Si Si W Si Y Cu Cu Cu Cu Cu Y Cu Cu Cu Cu Cu Y Cu Cu Cu Cu Cu Y Cu Cu Cu Cu Cu Y Cu Cu Cu Cu Cu Y Cu Cu Cu Cu Cu", "substrate_atoms": 36, "positions_from_the_learned_potential_A": [[0.0, 7.27, 7.59], [0.0, 4.83, 8.54], [1.6, 6.61, 9.43], [0.0, 8.42, 10.43], [0.0, 6.01, 11.46], [-3.2, 3.59, 12.42], [1.6, 5.41, 13.4], [-0.0, 7.2, 14.37], [0.01, 4.79, 15.39], [1.61, 6.61, 16.36], [-1.61, 4.21, 17.29], [0.05, 5.96, 18.22], [1.61, 3.05, 7.59], [-3.2, 4.83, 8.54], [-1.6, 6.61, 9.43], [1.6, 4.21, 10.43], [1.6, 1.79, 11.46], [3.2, 3.59, 12.42], [-1.6, 5.41, 13.41], [1.6, 2.99, 14.38], [-3.21, 4.79, 15.39], [-1.61, 6.61, 16.41], [-0.01, 8.4, 17.26], [1.53, 1.74, 18.26], [-1.6, 3.05, 7.59], [3.21, 4.83, 8.54], [0.0, 2.4, 9.43], [-1.6, 4.21, 10.43], [-1.6, 1.79, 11.46], [0.0, 3.59, 12.42], [0.0, 1.19, 13.4], [-1.6, 3.0, 14.38], [3.2, 4.78, 15.38], [-0.01, 2.4, 16.37], [1.61, 4.19, 17.29], [-1.6, 1.74, 18.24], [1.85, 3.6, 30.71], [-3.05, 4.9, 30.81], [1.76, 6.51, 30.81], [-0.59, 1.35, 30.72], [-0.59, 5.84, 30.72], [-1.25, 3.59, 29.82], [0.41, 7.81, 28.69], [0.44, 4.96, 28.68], [0.43, 2.23, 28.68], [-1.98, 5.68, 28.71], [2.83, 5.72, 28.71], [2.18, 3.59, 27.65], [-0.93, 3.59, 26.6], [3.89, 4.99, 26.58], [-0.92, 6.41, 26.58], [1.49, 5.7, 26.59], [1.49, 1.49, 26.59], [-3.99, 3.59, 25.55], [2.55, 3.61, 24.44], [-2.25, 4.99, 24.52], [-2.25, 2.2, 24.47], [0.15, 1.48, 24.47], [0.17, 5.69, 24.5], [-0.53, 3.59, 23.44], [-3.54, 3.65, 22.38], [1.16, 5.0, 22.37], [1.18, 2.24, 22.34], [-1.2, 5.72, 22.45], [-1.18, 1.51, 22.3], [2.94, 3.61, 21.41], [-0.12, 3.59, 20.09], [-0.2, 0.73, 20.03], [-0.14, 6.51, 20.41], [2.16, 5.57, 20.24], [-2.44, 5.63, 20.35], [-3.12, 3.53, 19.34]], "relaxed_positions_A": [[0.0, 7.27, 7.59], [0.0, 4.83, 8.54], [1.6, 6.61, 9.43], [0.0, 8.42, 10.43], [0.0, 6.01, 11.46], [-3.2, 3.59, 12.42], [1.6, 5.4, 13.41], [0.0, 7.2, 14.38], [0.01, 4.79, 15.4], [1.62, 6.59, 16.38], [-1.6, 4.18, 17.31], [0.07, 5.93, 18.25], [1.61, 3.05, 7.59], [-3.2, 4.83, 8.54], [-1.6, 6.61, 9.43], [1.6, 4.21, 10.43], [1.6, 1.79, 11.46], [3.2, 3.59, 12.42], [-1.6, 5.4, 13.41], [1.61, 2.99, 14.39], [-3.2, 4.79, 15.4], [-1.6, 6.59, 16.43], [-0.0, 8.38, 17.29], [1.53, 1.73, 18.27], [-1.6, 3.05, 7.59], [3.21, 4.83, 8.54], [0.0, 2.4, 9.43], [-1.6, 4.21, 10.43], [-1.6, 1.79, 11.46], [0.0, 3.59, 12.42], [0.0, 1.19, 13.41], [-1.6, 2.99, 14.38], [3.2, 4.79, 15.38], [-0.01, 2.39, 16.39], [1.62, 4.16, 17.31], [-1.59, 1.73, 18.26], [1.82, 3.61, 30.79], [-3.07, 4.91, 30.89], [1.74, 6.52, 30.89], [-0.61, 1.37, 30.8], [-0.62, 5.85, 30.8], [-1.27, 3.61, 29.9], [0.38, 7.82, 28.77], [0.41, 4.97, 28.76], [0.41, 2.25, 28.76], [-2.0, 5.7, 28.79], [2.81, 5.73, 28.79], [2.16, 3.61, 27.73], [-0.95, 3.61, 26.68], [3.87, 5.01, 26.66], [-0.94, 6.42, 26.66], [1.47, 5.72, 26.67], [1.47, 1.5, 26.67], [-4.01, 3.61, 25.63], [2.53, 3.61, 24.53], [-2.28, 5.01, 24.58], [-2.28, 2.2, 24.54], [0.11, 1.5, 24.53], [0.13, 5.71, 24.57], [-0.57, 3.6, 23.49], [-3.59, 3.65, 22.45], [1.16, 5.01, 22.44], [1.16, 2.25, 22.42], [-1.21, 5.74, 22.49], [-1.22, 1.53, 22.35], [2.91, 3.63, 21.46], [-0.16, 3.62, 20.21], [-0.22, 0.76, 20.09], [-0.17, 6.56, 20.42], [2.14, 5.6, 20.27], [-2.48, 5.68, 20.4], [-3.16, 3.59, 19.36]], "largest_force_eV_per_A": 0.02}, "run_times": ["structure search with the learned potential PET-MAD and D3 (72 atoms): 122 s on 16 vCPUs (AMD EPYC).", "r²SCAN+rVV10 relaxation of a slab in our DFT code, 5 runs (36 to 72 atoms): 61 to 386 s each on 16 vCPUs (AMD EPYC, Intel Xeon).", "r²SCAN+rVV10 single point of a slab in our DFT code, 5 runs (36 to 72 atoms): 44 to 213 s each on 16 vCPUs (AMD EPYC, Intel Xeon)."]}